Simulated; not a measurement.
{"formula": "TlSnVI6", "space_group": "P312", "property": "band gap", "method": {"name": "HSE06, without phonons or spin–orbit coupling, but for the values that name the coupling", "program": "dft", "known_error": "In our tests on 44 magnetic insulators of 3d metals, HSE06 missed the measured gap, mostly an edge of absorption, by 0.7 eV on average, and was usually too wide."}, "notes": ["Whether the gap is direct is judged in the zone of the magnetic cell, which is twice as large as the crystal's primitive cell and folds its bands.", "HSE06 can hold up moments and open a false gap in a compound that is really a metal, as many with one d electron or a mixed valence are.", "That is with the moments along c, and is only an estimate, since a magnet's band edges may be other states in the two methods.", "The remaining notes are on the crystal's structure and ground state.", "r²SCAN+U+rVV10 can choose the wrong magnetic order, or give one to a crystal that really has none."], "caution": "The crystal's structure or ground state is in some doubt; see the notes after the results.", "values": {"band_gap_eV": 0.6, "gap_type": "indirect", "least_direct_gap_eV": 0.79, "band_gap_with_spin_orbit_eV": 0.55, "sizes_of_the_largest_moments_within_atomic_spheres_μB": {"V": 2.59, "Sn": 0.16}}, "structure": {"cell": {"a": 7.551, "c": 7.332}, "sites": [["Tl", "1a", 0, 0, 0], ["Sn", "1d", "1/3", "2/3", 0.5], ["V", "1f", "2/3", "1/3", 0.5], ["I", "6l", 0.3743, 0.0186, 0.728]], "relaxed_in": "r²SCAN+U+rVV10 (U = 1 eV on V)", "starting_structure": "a calculated one from the Alexandria database"}, "ground_state": {"method": "r²SCAN+U+rVV10", "program": "dft", "energy_above_hull_meV_per_atom": 50, "band_gap_eV": 0.33, "band_gap_with_spin_orbit_eV": 0.28, "magnetic_order": "antiferromagnetic"}, "notes_on_the_results": {"notes": ["The gap with spin–orbit coupling is HSE06's, less the 0.05 eV that the coupling takes from the gap in r²SCAN+U+rVV10 on this structure.", "The coupling changes the ground state's gap by at most a third, and on average narrows its direct gaps by under a third of the least one, so the bands are taken not to be inverted by it.", "The remaining notes are on the crystal's structure and ground state.", "The ground state's band edges weren't searched for again with spin–orbit coupling, so its gap with that may be too wide."]}, "run_times": {"this_property": ["HSE06 single point with band energies, 2 runs (18 atoms, 12 k-points, bands at 5 k-points, spin-polarised): 3.0 to 3.1 min each on 32 vCPUs (Intel Xeon).", "PBEsol+U single point, 2 runs (18 atoms, 4 k-points, spin-polarised): 12 s each on 4 vCPUs (Intel Xeon).", "PBEsol+U search for the lowest filling of the orbitals (18 atoms, 4 k-points, spin-polarised, light settings): 14 s on 4 vCPUs (Intel Xeon).", "Together these used 3.3 vCPU-hours."]}}